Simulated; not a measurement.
{"formula": "CsS3", "space_group": "P-1", "property": "band gap", "method": {"name": "HSE06, without phonons or spin–orbit coupling, but for the values that name the coupling", "program": "dft", "known_error": "In our tests on 150 semiconductors to which it gave 1 to 4 eV, HSE06 missed the measured gap by 0.3 eV on average, and was up to about 1 eV too narrow in ionic ones."}, "notes": ["Coordinates of k are in the reciprocal axes of the conventional cell.", "The remaining notes are on the crystal's structure and ground state.", "A crystal with this formula and space group has been made, but this one began from another, predicted structure, and needn't have the same arrangement of atoms."], "caution": "The crystal's structure or ground state is in some doubt; see the notes after the results.", "structure": {"cell": {"a": 6.061, "b": 8.544, "c": 9.773, "alpha": 88.23, "beta": 91.06, "gamma": 84.38}, "sites": [["Cs", "2i", 0.2247, 0.253, -0.0381], ["Cs", "2i", 0.4622, 0.2733, 0.525], ["S", "2i", 0.1317, 0.6403, 0.7257], ["S", "2i", -0.0143, 0.1418, 0.374], ["S", "2i", 0.0634, 0.538, 0.3214], ["S", "2i", 0.1534, 0.9891, 0.2438], ["S", "2i", 0.2993, 0.5635, 0.1797], ["S", "2i", 0.5225, 0.9656, 0.7607]], "relaxed_in": "r²SCAN+rVV10", "starting_structure": "a calculated one from the Open Quantum Materials Database"}, "values": {"band_gap_eV": 2.4, "gap_type": "indirect", "valence_top_at": "zone-boundary point k = (0, 0.5, 0.5)", "conduction_bottom_at": "Γ", "least_direct_gap_eV": 2.49, "least_direct_gap_at": "Γ", "band_gap_with_spin_orbit_eV": 2.4}, "ground_state": {"method": "r²SCAN+rVV10", "program": "dft", "energy_above_hull_meV_per_atom": 22, "band_gap_eV": 1.68, "magnetic_order": "none"}, "notes_on_the_results": {"notes": ["Spin–orbit coupling doesn't change the gap in r²SCAN on this structure, and so is taken not to change HSE06's.", "The remaining notes are on the crystal's structure and ground state.", "The crystal's relaxation moved far from the starting structure.", "The crystal lies 22 meV per atom above another structure of this formula, a measured one (COD 2310719) in space group P-1 too but with its atoms arranged differently."]}, "run_times": {"this_property": ["HSE06 single point with band energies (16 atoms, 24 k-points, bands at 4 k-points): 19 s on 32 vCPUs (Intel Xeon).", "r²SCAN single point (16 atoms, 24 k-points): 13 s on 4 vCPUs (Intel Xeon).", "r²SCAN single point (16 atoms, 84 k-points): 13 s on 16 vCPUs (Intel Xeon).", "r²SCAN single point with band energies, 2 runs (16 atoms, 24 k-points): 6 s (bands at 14 k-points) and 17 s (bands at 85 k-points) on 16 vCPUs (Intel Xeon).", "r²SCAN+SOC single point with band energies (16 atoms, 24 k-points, with a search for the band edges over many further k-points): 22 s on 16 vCPUs (Intel Xeon).", "Together these used 26 vCPU-minutes.", "Of these, the runs added for a study of the band edges with spin–orbit coupling (methods run: r²SCAN, r²SCAN+SOC) used 16 vCPU-minutes.", "A calculation may also rest on runs that weren't added for it."]}}